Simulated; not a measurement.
{"formula": "NaSi", "space_group": "C2/c", "property": "point defect", "of": {"defect": "As on Si's site", "site": ["Si", "8f", 0.0644, 0.1973, 0.6912]}, "method": {"name": "r²SCAN supercell at one k-point, searched from several starting structures in PBEsol, corrected for its size, and set against HSE06's band edges", "program": "VASP 6.6.1, with our DFT code for the band edges and the permittivity, and pydefect 0.10.1 for the correction"}, "notes": ["Charges from +1 to −1 were calculated, in a supercell of 48 atoms whose images lie 11.1 Å apart. There, at one mean-value k-point, away from Γ, VASP relaxed twelve defect structures with PBEsol, and then, with r²SCAN, the best at each charge that the defect held. A relaxation stops, often at its first step in the second functional, once it is predicted to gain under 4 meV more in the first or 8 meV in the second, and that gain is counted. One that runs out of steps may have up to 50 meV left. The size correction (after Kumagai and Oba) uses a static permittivity of 12.3 to 16.2 by axis. Of two sites it is on the one that is lowest at a charge of +1, by 0.09 eV in PBEsol. Its other charges were started only there, and on another site its levels may differ.", "Aligned by the mean electrostatic potential, HSE06's valence-band top lies 0.19 eV below r²SCAN's, and its conduction-band bottom 0.01 eV below r²SCAN's, whose gap is 1.50 eV with the supercell's settings. Unless it is said below, a deep level stays put while those edges move, so its depth changes by that edge's shift.", "The remaining notes are on the crystal's structure and ground state.", "The gap in r²SCAN is typically 20 to 30% too narrow, by our tests."], "caution": "Some of these results are doubtful; see the notes after them.", "structure": {"cell": {"a": 12.096, "b": 6.43, "c": 11.062, "beta": 118.26}, "sites": [["Na", "8f", 0.1348, 0.0907, 0.4563], ["Na", "8f", 0.1455, 0.3358, 0.1439], ["Si", "8f", 0.0644, 0.1973, 0.6912], ["Si", "8f", 0.0951, 0.4557, 0.8583]], "relaxed_in": "r²SCAN", "starting_structure": "a measured one from the Crystallography Open Database"}, "values": {"host_band_gap_eV": 1.68, "stable_charges": [1, 0, -1], "transition_levels": [{"charges": "+1/0", "above_valence_band_eV": 0.97, "below_conduction_band_eV": 0.71, "kind": "electron localised at the defect"}, {"charges": "0/-1", "above_valence_band_eV": null, "below_conduction_band_eV": null}], "formation_energy_with_fermi_level_at_valence_band_top_eV": {"+1": 0.35, "0": 1.31, "-1": 2.78}, "formation_energy_with_fermi_level_in_mid_gap_eV": 1.19, "growth_for_these_energies": {"favours_the_defect": "most", "chemical_potentials_from_elements_at_0_K_eV": {"As": -1.79, "Si": 0.0}, "in_equilibrium_with": ["elemental Si", "solid Na₃As from the Materials Project"]}, "unpaired_electrons": {"+1": 0, "0": 1, "-1": 0}, "capture_of_a_carrier": {"charge_before": 0, "captures": "hole", "zero_phonon_line_eV": 0.97, "relaxation_energy_eV": 0.84, "mean_phonon_energy_meV": 18, "huang_rhys_factor": 45.4, "classical_barrier_to_nonradiative_capture_eV": 0.0, "emission_peak_if_radiative_eV": null, "emission_width_at_300_K_eV": null}}, "ground_state": {"method": "r²SCAN", "program": "our DFT code", "energy_above_hull_meV_per_atom": 0, "magnetic_order": "none"}, "notes_on_the_results": {"notes": ["At the level (+1/0) the electron is localised on and around one Si (one with 1 As and 2 Si neighbours). Its energy is taken from the orbital that it fills, in the distorted cell with that orbital empty, since r²SCAN would spread it out, and moves with the conduction-band bottom from r²SCAN to HSE06. The level (0/−1) isn't settled, since if the localised electron comes out too deep, it comes out too near the conduction band. The crossing (+1/−1) doesn't depend on that, and lies 1.22 eV above the valence-band top.", "At a charge of +1, it has 3 Si at 2.42 to 2.47 Å and 1 Na at 2.90 Å, where Si had 3 Si at 2.38 to 2.46 Å and 1 Na at 2.86 Å. At a charge of −1, it has 2 Si at 2.46 to 2.57 Å and 3 Na at 2.95 Å, where Si had 3 Si at 2.38 to 2.46 Å and 2 Na at 2.86 to 3.10 Å (of which 1 Si is now 3.56 Å away), and lies 0.6 Å off the site. At a charge of 0 the defect has the localised electron. 37% of its orbital is on one Si, with 33% on one As nearby. The Si's 2 bonds to Si, of 2.38 Å, change by between −0.01 and +0.02 Å, and its bond to As, of 2.47 Å, lengthens by 0.60 Å. The Si moves 0.44 Å relative to those neighbours. A bond breaks between one As and one Si, which part from 2.47 to 3.08 Å.", "At a charge of 0 the defect can capture a hole from the valence-band top, which frees 0.97 eV. The atoms then move, by 4.2 amu^½ Å in mass-weighted distance, and give 0.84 eV to phonons, so the emission peaks at 0.13 eV. Of that relaxation, 0.10 eV is the correction for the cell's size, mostly for the ions' polarisation beyond it. The motion and its forces are only those within the cell. By the forces that set off that motion, the phonons' mean energy is 18 meV, and so the Huang–Rhys factor is 45. That makes the band 0.29 eV wide at half its height in the cold, and 0.50 eV at 300 K. The two states' parabolas cross 0.00 eV up, which is the classical barrier to capture without light. Any error in HSE06's gap passes into these energies. Stiff modes rule the phonons' mean energy, so the Huang–Rhys factor is a lower bound. By these energies so much of what the capture frees goes to phonons that it would hardly give light, so its peak and width are only for information. In our tests in GaN, this method's emission peaks were 0.15 to 0.9 eV too low.", "These numbers aren't settled, and are only for information. Counted from the valence-band top, the runs put the level (0/−1) at 1.47 eV.", "The charge 0 is stable by only 0.25 eV, which is within this method's error, so it may not be stable at all. Only the nearest neighbours are listed, so longer bonds may be left out."], "on_the_method": {"known_error": "Twenty donors' levels were 0.15 eV from measured ones on average, but the seven deeper than 0.1 eV were 0.4 off and the worst 1.4; formation energies were 0.5 eV off for Schottky and Frenkel pairs, nearly all in halides, and a like calculation of neutral oxygen vacancies was 0.8 eV off."}}, "run_times": {"this_property": ["Our DFT code, r²SCAN single point (16 atoms, 24 k-points): 5 s on 4 vCPUs (AMD EPYC).", "Our DFT code, HSE06 single point with band energies (16 atoms, 60 k-points, bands at 4 k-points): 2.6 min on 32 vCPUs (Intel Xeon).", "Our DFT code, r²SCAN single point with band energies (16 atoms, 60 k-points, bands at 4 k-points): 8 s on 4 vCPUs (AMD EPYC 9R45).", "Our DFT code, r²SCAN DFPT Γ-point phonons, permittivity and Born charges with their ground state (16 atoms, 48 k-points, further k-points of its own for the field's response): 78 s on 16 vCPUs (AMD EPYC).", "pydefect, finite-size charge corrections, 14 runs: 2 to 3 s each on 4 vCPUs (AMD EPYC), summing to 35 s.", "Its runs, timed or not, include those on the perfect crystal, and any on an element, but not those behind its hull of competing phases."]}}